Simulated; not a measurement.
{"fragment": "CH2CCHCCH2", "formula": "C5H5", "face": "θ-CuAl₂(001)", "about": "Part of a network of reactions for the thermal atomic layer deposition of CuAl2 on itself. The slab was cut from the crystal at rev-vdW-DF2's lattice (a = 6.044, c = 4.870 Å), and is 7.1 Å thick, with its lowest 55% of atoms held and Al outermost. In rev-vdW-DF2 it had the lowest surface energy of 29 endings of 9 low-index faces that aren't polar, each in its smallest cell, at chemical potentials midway between those of the film's equilibria with its two neighbouring solids. In rev-vdW-DF2's tests of this slab with Cl, CO and an adatom, a finer k-mesh than the energies' moved an energy of adsorption by up to 0.07 eV (5.8%), a wider cell (where the site was the same) by 0.02 eV (1.8%), and more held layers by 0.10 eV (8.0%), where the percentages are of those energies' mean size. The film is taken to be this form of the crystal, though it may grow in another, or be amorphous.", "method": "Plane-wave PAW DFT. rev-vdW-DF2 made the structures and vibrations, from starts that learned potentials proposed, and r²SCAN+rVV10, optB88-vdW and RPBE are single points on those structures. optB88-vdW is close kin to rev-vdW-DF2, so their agreement shows little, and RPBE has no dispersion, so it binds large fragments too weakly. A star marks what is adsorbed. Each fragment is alone in its cell on a clean face, where a film that grows is crowded and rough. Energies are electronic, with no zero-point energy unless they say so. The slab is Al64Cu24, with its lowest 48 atoms held, in a cell of 1.46 nm² by 25 Å, with a dipole correction. Its k-mesh is 3×3 for structures and 3×3 for energies, which are extrapolated from a Gaussian smearing of 0.2 eV. Each energy had a search for lower electronic states. rev-vdW-DF2's also tested for a magnet, and the other methods have spin only where it found one. Free molecules and solids were relaxed in rev-vdW-DF2 too, in cells and meshes of their own, and each method has one cutoff for them and the slab. Atoms count as bonded within 1.22 times the sum of their covalent radii plus 0.1 Å, and hollows of different stacking aren't told apart. Wavenumbers are with the slab held still, so by the reduced mass the stretch of a bond to one of its atoms is too low, by up to about half where that atom is much the lighter.", "search": "The learned potential PET-MAD relaxed 112 starts, which were made by docking it at random sites. It then tried 96 changes to the lowest. Another learned potential relaxed 144 more starts. DFT relaxed 5 of the proposed structures.", "known_errors": ["Against 9 binding energies of H, O and small molecules on Ru, Rh and Ir, derived from measurements, the mean absolute error was 0.33 eV (29% of the mean size) in rev-vdW-DF2, 0.49 (43%) in r²SCAN+rVV10, 0.33 (29%) in optB88-vdW and 0.29 (25%) in RPBE. In rev-vdW-DF2, all of them were too strong. RPBE's error is mostly that of NH₃ and two alkanes, which it binds too weakly or not at all. In rev-vdW-DF2, 7 differences between them of over 0.2 eV (0.61 on average) were 25% off, and 100% had the right sign. So rev-vdW-DF2 missed our pass mark (0.2 eV and 25%, with differences under 50% off and 85% right in sign). Trends between faces are barely tested. No measured case had a halogen, a precursor or a large ligand, or was on Mo or a compound.", "A random 75 early fragments were searched again, about three times as hard and from another seed. In rev-vdW-DF2 that found a state over 0.1 eV lower (3% of a mean formation energy) in 6 of them, by at most 0.8 eV. The larger ones among them had had about 50 to 65 starts on PET-MAD, where later ones have 112."], "formation_energy_eV": {"reaction": "5 CH4(g) → CH2CCHCCH2* + 7.5 H2(g)", "rev-vdW-DF2": 5.14, "r²SCAN+rVV10": 5.88, "optB88-vdW": 4.96, "RPBE": 6.51, "range": "1.55 eV, 28% of their mean size (0.92 eV without RPBE)", "signs": "agree"}, "in_rev-vdW-DF2": {"bonded": "C to 1 Al (×4); C to 2 Al", "bonds_to_the_slab_Å": {"C1–Al(s)": [2.04], "C4–Al(s)": [2.01, 2.1], "C5–Al(s)": [2.36], "C7–Al(s)": [1.98], "C8–Al(s)": [2.11]}, "own_bonds_Å": {"C1–C4": 1.51, "C4–C5": 1.46, "C5–C7": 1.4, "C7–C8": 1.48}, "bader_charge_e": -3.15, "bader_charges_e": {"C1": -0.6, "C4": -1.13, "C5": -0.18, "C7": -0.68, "C8": -0.57}, "work_function_eV": {"clean": 4.06, "with_it": 4.13}, "largest_move_of_a_slab_atom_Å": 0.65, "poses_and_their_eV_above_it_on_the_structures_mesh": [["C to 1 Al (×4); C to 2 Al", 0.0], ["C to 1 Al (×3); C to 2 Al", 0.06], ["C to 1 Al (×3); C to 2 Al (×2)", 0.2]], "structure_Å": "C1 0.00 0.00 2.04; H2 -0.48 -0.82 2.59; H3 0.75 0.47 2.70; C4 -1.00 1.00 1.49; C5 -1.19 2.29 2.14; H6 -0.53 2.51 3.00; C7 -2.12 3.27 1.74; C8 -2.15 4.65 2.25; H9 -1.34 4.92 2.95; H10 -3.12 4.91 2.71; Al(s) 0.88 -0.80 0.39; Al(s) -2.15 0.16 0.08; Al(s) -0.12 2.22 0.03; Al(s) -3.29 3.06 0.16; Al(s) -2.08 5.86 0.53"}, "run_times": ["a search for a fragment's poses with the learned potential PET-MAD (98 atoms): 876 s on 16 vCPUs (AMD EPYC).", "relaxations with a learned potential, and not DFT (98 atoms): 22 s on one shared H100.", "rev-vdW-DF2 relaxation of a slab, 6 runs (88 to 98 atoms): 45 to 523 s each on 16 vCPUs (AMD EPYC).", "rev-vdW-DF2 single point on a slab, with a search for lower electronic states, 4 runs (88 to 98 atoms): 29 to 468 s each on 16 vCPUs (AMD EPYC).", "r²SCAN+rVV10 single point on a slab, with a search for lower electronic states, 2 runs (88 to 98 atoms): 112 to 215 s each on 16 vCPUs (AMD EPYC).", "optB88-vdW single point on a slab, with a search for lower electronic states, 2 runs (88 to 98 atoms): 32 to 72 s each on 16 vCPUs (AMD EPYC).", "RPBE single point on a slab, with a search for lower electronic states, 2 runs (88 to 98 atoms): 34 to 55 s each on 16 vCPUs (AMD EPYC).", "rev-vdW-DF2 force constants of an adsorbate by finite differences in the DFT code, 2 runs (98 atoms): 1,057 to 1,059 s each on 16 vCPUs (AMD EPYC)."]}